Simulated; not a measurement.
{"formula": "FeCrGeSe4", "space_group": "P4_122", "property": "band gap", "method": {"name": "HSE06, without phonons or spin–orbit coupling", "program": "dft", "known_error": "In our tests HSE06 left no gap in two magnets that are measured to have one of about 1 eV or more."}, "notes": ["The calculation keeps the crystal's symmetry, so it could miss a gap that needs orbitals or charges to order, or atoms to pair.", "The remaining notes are on the crystal's structure and ground state.", "Without a U, r²SCAN can turn an insulating sulfide or selenide with moments into a metal, as r²SCAN did GaV₄S₈ in our tests, though most such metals had no gap in HSE06 either.", "r²SCAN can give a metal moments that are too large, or that the real one lacks, and can choose the wrong order."], "structure": {"cell": {"a": 7.515, "c": 10.703}, "sites": [["Fe", "4c", 0.2517, 0.2517, 0.375], ["Cr", "4a", 0, 0.2457, 0], ["Ge", "4b", 0.5, 0.2452, 0], ["Se", "8d", 0.0098, 0.2404, 0.7621], ["Se", "8d", 0.2395, 0.482, -0.0017]], "relaxed_in": "r²SCAN", "starting_structure": "a calculated one from the Open Quantum Materials Database"}, "values": {"band_gap_eV": 0.0}, "ground_state": {"method": "r²SCAN", "program": "dft", "energy_above_hull_meV_per_atom": 78, "band_gap_eV": 0.0, "magnetic_order": "ferromagnetic"}, "notes_on_the_results": {"notes": ["It isn't counted as a half-metal in HSE06: the majority spin has a gap of 0.80 eV, but the Fermi level lies at or beyond its upper edge."]}, "run_times": {"this_property": ["HSE06 single point with band energies, 2 runs (28 atoms, 18 k-points, bands at 8 k-points, spin-polarised): 5.0 to 5.5 min each on 32 vCPUs (Intel Xeon).", "PBEsol+U single point, 6 runs (28 atoms, 4 k-points, spin-polarised): 16 to 36 s each on 4 vCPUs (Intel Xeon), summing to 2.4 min.", "PBEsol+U search for the lowest filling of the orbitals (28 atoms, 4 k-points, spin-polarised, light settings): 36 s on 16 vCPUs (AMD EPYC).", "Together these used 5.9 vCPU-hours."]}}